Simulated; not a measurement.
{"material": "amorphous SiO₂/largely crystalline HfO₂ with an oxide layer of 50% Na and 50% Tc, at 10.9×10¹⁴ cations/cm²", "family": "thinner and thicker dipole layers between amorphous silica and largely crystalline hafnia", "design": {"dopant": "Na", "codopant": "Tc", "share": 50, "cations": 12}, "added_cations_1e14_per_cm2": {"Na": 5.44, "Tc": 5.44}, "method": "Learned potentials made this structure. NEP89 quenched the two films, and PET-MAD relaxed them, and then, with every mass set to 25 u, melted the middle of the stack at 5000 K, held it at 3200 K for 4.5 ps, cooled it to 1400 K in 9 ps and then to 100 K, and relaxed it. r²SCAN at 500 eV (PAW, Γ point, dipole correction) then relaxed it for up to 12 steps, towards 0.12 eV/Å. Atoms tagged 0 stayed where the potentials put them, and those tagged 2 moved as one body. The undoped stacks' and crystalline oxides' values were calculated beforehand in the DFT code, with the same PAW files. A threshold shift is the vacuum step of a blank, which is the same stack with a layer of HfO₂, less this stack's. In trials with Tc alone, at eight cations a cell, no chain of bonds joined the silica to the hafnia in 8 of 11 cells. The shift of such a cell is that of two separate faces with the oxide between them, and not of a bonded gate stack. The blank's layer has as many cations as this one. What HSE06 adds to the blank is taken from a blank with eight. No cell was tested for whether bonds still join the silica to the hafnia.", "check_against_measurements": "At this dose the method failed its check. With La, Al and Y, mean shifts from the blank were 0.37 V off, where predicting no shift gives 0.29, though the three came out in the measured order. From the stack with no layer, which wasn't the check's zero, they were 0.20 V off. The measured values were interpolated or scaled from other doses, and the other elements and quantities are unchecked at this one. No measured shift was compared for Na. No measured shift was compared for Tc.", "limits": "There is no silicon channel, gate metal or fixed charge, and the layer was put at the interface by hand. The potentials have no explicit long-range electrostatics. PET-MAD's energies favour large dipoles more than r²SCAN's do, so it probably exaggerates differences between layers. The slab's free faces can set its gap. The melt's height is fixed by an assumed volume for each oxide, which the added thickness mostly repeats.", "note": "This is one small glass. Its step scatters from glass to glass by 0.6 to 1.2 V, depending on the layer, so only the mean of many is a prediction. A state's shares are as the DFT code divides it among the atoms, and another division would give other shares.", "zero_of_the_shifts": "The blank only adds HfO₂ to HfO₂, which should shift nothing, yet its vacuum step lies 0.41 ± 0.05 V from that of the stack with no layer, for an unknown cause. So the zero of these shifts is unsure by about that much, and those from the blank were mostly more negative than the measured ones.", "r2SCAN": {"vacuum_step_hafnia_less_silica_eV": 0.247, "slab_gap_eV": 0.81, "highest_filled_state_shares": {"O": 0.95, "Si": 0.0, "Hf": 0.04, "Tc": 0.0, "Na": 0.0}, "lowest_empty_state_shares": {"O": 0.48, "Si": 0.0, "Hf": 0.03, "Tc": 0.5, "Na": 0.0}, "threshold_shift_V": -1.919, "largest_force_left_eV_per_angstrom": 0.243, "dopants": {"Na": {"effective_coordination_number": 4.75, "oxygen_bond_angstrom": 2.361, "share_of_its_oxygens_on_Si": 0.43, "share_of_its_oxygens_on_Hf": 0.46}, "Tc": {"effective_coordination_number": 4.26, "oxygen_bond_angstrom": 1.758, "share_of_its_oxygens_on_Si": 0.11, "share_of_its_oxygens_on_Hf": 0.54}}, "Si_O_Si_bridges": 45, "oxygens_on_one_Si": 7, "O_O_bonds": 0}, "structure_from_the_learned_potentials": {"cell_angstrom": [10.5, 10.5, 32.0], "elements": "O O O O O Si Si O Si Si Si Si O O O O O O Si O O O Si O Si Si O Si Si O O O O O O Si O O O O Si O O O O Si Si Si O O O Si Si Si O O O O O O O Si O O O Si O O Si Si O O Hf O O O Hf Hf O O O O Hf O O Hf O O Hf O Hf O O O Hf O O O O O Hf Hf O O O O O O O Hf O O O O O O O Hf Hf Hf Hf O O O O O Hf O O Hf Hf O O Hf Hf O O Hf Hf O Hf Hf O O Tc O O Na Tc O Na O O O Tc O Na O Na O Tc O O O O O O O O O Tc O O O O Na Tc O O Na", "tags": "000111011101001011000011101100111010001100010100101011000010011110001111122112112121112111222211122221122222211211121122211122222212112112111221111111111111111111111111111111111111", "positions_angstrom": [[0.65, 7.372, 8.698], [7.923, 1.244, 8.927], [8.606, 9.774, 5.914], [2.98, 7.776, 13.245], [5.566, 1.018, 15.898], [7.78, 7.178, 9.984], [7.054, 9.508, 6.356], [6.531, 8.161, 10.369], [7.942, 2.859, 9.3], [5.908, 6.888, 11.261], [3.577, 5.791, 7.289], [1.135, 4.965, 15.518], [9.646, 9.429, 8.221], [1.666, 3.479, 5.362], [9.198, 7.819, 10.25], [0.365, 2.667, 7.46], [10.425, 3.454, 12.783], [4.745, 6.303, 10.31], [6.63, 6.561, 7.092], [2.725, 1.775, 6.983], [2.504, 6.864, 6.689], [7.392, 6.573, 8.536], [2.766, 6.145, 13.273], [0.343, 1.356, 11.153], [5.387, 3.229, 11.19], [6.426, 0.661, 8.664], [5.383, 0.263, 9.847], [9.789, 2.451, 11.635], [10.016, 9.482, 6.653], [9.395, 3.806, 5.589], [9.153, 3.16, 10.332], [7.35, 6.086, 11.151], [4.658, 10.105, 12.939], [0.58, 0.2, 6.47], [5.067, 1.737, 11.769], [1.262, 1.297, 7.473], [8.175, 3.65, 7.902], [7.003, 2.709, 5.662], [6.514, 3.168, 9.968], [4.02, 8.988, 10.998], [0.353, 3.848, 6.313], [1.536, 0.612, 8.902], [5.041, 6.431, 7.38], [2.842, 0.665, 11.132], [3.737, 4.37, 6.543], [3.928, 4.751, 15.692], [5.783, 1.675, 5.972], [3.136, 2.977, 5.978], [5.791, 4.145, 12.399], [4.432, 2.27, 5.245], [1.427, 5.887, 14.178], [7.929, 3.869, 6.315], [3.497, 5.253, 10.295], [1.421, 0.372, 10.487], [6.676, 9.743, 7.929], [6.801, 7.912, 6.187], [5.627, 1.62, 7.606], [6.175, 0.134, 5.53], [6.965, 1.654, 18.14], [0.434, 5.36, 6.93], [0.163, 8.031, 6.236], [10.358, 8.572, 9.429], [0.768, 9.365, 10.499], [5.432, 7.426, 12.696], [10.323, 4.052, 15.247], [0.928, 6.899, 7.143], [2.892, 5.455, 8.72], [7.207, 5.324, 6.205], [4.444, 0.248, 11.301], [4.22, 8.582, 12.56], [4.019, 3.742, 10.388], [2.456, 4.029, 15.72], [2.645, 3.493, 20.422], [1.465, 0.21, 24.742], [10.21, 8.315, 26.752], [10.206, 7.057, 23.071], [10.378, 3.146, 21.57], [3.213, 1.626, 25.226], [6.339, 4.244, 18.365], [6.828, 4.133, 22.72], [6.714, 0.257, 26.697], [8.952, 1.598, 20.833], [10.211, 6.875, 25.229], [10.206, 9.819, 22.224], [3.98, 3.584, 18.735], [5.3, 2.446, 17.553], [4.961, 7.99, 24.939], [3.432, 6.629, 23.054], [1.548, 0.208, 22.542], [10.216, 1.666, 23.111], [4.962, 9.463, 26.327], [8.473, 5.461, 24.743], [3.212, 0.257, 26.699], [8.459, 7.987, 24.941], [4.711, 5.514, 18.817], [1.466, 4.666, 21.833], [5.049, 3.604, 15.856], [6.708, 8.316, 26.755], [4.962, 2.741, 24.935], [6.713, 5.506, 26.698], [4.962, 4.212, 26.326], [5.002, 5.504, 22.532], [2.729, 5.656, 19.486], [10.215, 5.506, 26.702], [3.212, 5.508, 26.7], [3.213, 8.317, 26.753], [8.473, 0.21, 24.743], [1.464, 5.46, 24.743], [10.214, 0.255, 26.7], [1.525, 6.668, 22.314], [2.187, 10.2, 20.08], [8.462, 2.738, 24.94], [8.679, 3.936, 18.065], [9.666, 4.388, 23.081], [4.18, 8.766, 19.099], [1.461, 7.988, 24.942], [4.082, 3.77, 21.994], [0.82, 5.789, 18.933], [3.21, 6.877, 25.228], [6.71, 6.877, 25.229], [1.462, 9.462, 26.328], [1.005, 8.224, 18.118], [3.739, 1.724, 20.423], [9.22, 6.392, 18.41], [4.967, 0.214, 24.742], [10.214, 3.065, 26.75], [8.462, 9.461, 26.328], [6.71, 3.067, 26.752], [1.465, 2.738, 24.939], [1.464, 4.211, 26.328], [8.47, 0.493, 22.524], [3.214, 3.066, 26.752], [1.443, 1.97, 21.204], [4.976, 1.888, 22.054], [6.711, 1.628, 25.227], [2.146, 8.832, 22.362], [5.19, 6.121, 20.683], [8.466, 4.212, 26.327], [9.398, 8.184, 21.473], [6.748, 6.524, 23.172], [7.773, 2.704, 19.61], [10.214, 1.625, 25.226], [4.963, 5.462, 24.741], [6.71, 1.376, 23.076], [9.395, 2.748, 14.278], [4.111, 0.748, 18.137], [0.976, 5.809, 16.88], [5.698, 2.224, 13.913], [7.861, 5.493, 17.757], [0.043, 0.356, 18.082], [4.469, 9.122, 22.98], [6.208, 2.609, 20.666], [0.503, 7.041, 20.565], [9.22, 8.949, 16.683], [5.792, 9.763, 16.092], [7.746, 9.268, 21.85], [6.485, 5.438, 13.987], [8.649, 4.173, 20.902], [2.688, 7.675, 16.697], [6.574, 6.606, 18.34], [3.827, 10.368, 19.666], [9.096, 8.918, 19.523], [6.428, 9.39, 17.62], [4.294, 8.963, 15.905], [7.809, 5.65, 16.077], [2.675, 5.623, 11.698], [6.847, 9.174, 14.926], [4.114, 5.877, 16.852], [7.836, 3.222, 14.748], [5.005, 10.295, 21.049], [10.092, 9.238, 18.088], [8.692, 1.844, 12.694], [8.231, 6.459, 21.322], [0.692, 3.904, 19.548], [3.278, 1.2, 23.1], [6.502, 8.431, 19.91], [8.187, 5.2, 22.574], [9.919, 1.372, 15.064], [3.968, 5.488, 14.201], [4.759, 8.574, 8.975]]}, "structure_after_r2SCAN": {"cell_angstrom": [10.5, 10.5, 32.0], "elements": "O O O O O Si Si O Si Si Si Si O O O O O O Si O O O Si O Si Si O Si Si O O O O O O Si O O O O Si O O O O Si Si Si O O O Si Si Si O O O O O O O Si O O O Si O O Si Si O O Hf O O O Hf Hf O O O O Hf O O Hf O O Hf O Hf O O O Hf O O O O O Hf Hf O O O O O O O Hf O O O O O O O Hf Hf Hf Hf O O O O O Hf O O Hf Hf O O Hf Hf O O Hf Hf O Hf Hf O O Tc O O Na Tc O Na O O O Tc O Na O Na O Tc O O O O O O O O O Tc O O O O Na Tc O O Na", "tags": "000111011101001011000011101100111010001100010100101011000010011110001111122112112121112111222211122221122222211211121122211122222212112112111221111111111111111111111111111111111111", "positions_angstrom": [[0.65, 7.372, 8.698], [7.923, 1.244, 8.927], [8.606, 9.774, 5.914], [2.823, 7.824, 13.045], [5.021, 1.067, 15.646], [7.755, 7.147, 10.009], [7.054, 9.508, 6.356], [6.479, 8.058, 10.43], [7.929, 2.86, 9.286], [5.889, 6.708, 11.29], [3.577, 5.791, 7.289], [0.713, 5.17, 15.205], [9.646, 9.429, 8.221], [1.666, 3.479, 5.362], [9.166, 7.821, 10.244], [0.365, 2.667, 7.46], [10.316, 3.463, 12.742], [4.722, 6.221, 10.291], [6.63, 6.561, 7.092], [2.725, 1.775, 6.983], [2.504, 6.864, 6.689], [7.392, 6.573, 8.536], [2.478, 6.219, 13.034], [0.305, 1.337, 11.151], [5.308, 3.253, 11.099], [6.426, 0.661, 8.664], [5.396, 0.267, 9.847], [9.764, 2.458, 11.59], [10.016, 9.482, 6.653], [9.395, 3.806, 5.589], [9.159, 3.174, 10.279], [7.379, 6.001, 11.137], [4.64, 10.075, 12.848], [0.58, 0.2, 6.47], [5.028, 1.775, 11.725], [1.262, 1.297, 7.473], [8.175, 3.65, 7.902], [7.003, 2.709, 5.662], [6.493, 3.168, 9.942], [3.964, 9.002, 10.906], [0.353, 3.848, 6.313], [1.536, 0.612, 8.902], [5.041, 6.431, 7.38], [2.813, 0.683, 11.134], [3.737, 4.37, 6.543], [3.465, 4.84, 15.464], [5.783, 1.675, 5.972], [3.136, 2.977, 5.978], [5.606, 4.324, 12.221], [4.432, 2.27, 5.245], [1.076, 6.024, 13.843], [7.929, 3.869, 6.315], [3.443, 5.217, 10.248], [1.398, 0.366, 10.483], [6.676, 9.743, 7.929], [6.801, 7.912, 6.187], [5.627, 1.62, 7.606], [6.175, 0.134, 5.53], [6.635, 1.93, 17.608], [0.434, 5.36, 6.93], [0.163, 8.031, 6.236], [10.339, 8.559, 9.43], [0.745, 9.362, 10.494], [5.319, 7.355, 12.656], [9.848, 4.284, 15.002], [0.928, 6.899, 7.143], [2.892, 5.455, 8.72], [7.207, 5.324, 6.205], [4.418, 0.253, 11.261], [4.164, 8.556, 12.456], [3.926, 3.687, 10.296], [1.972, 4.174, 15.485], [2.125, 3.731, 19.984], [0.927, 0.537, 24.285], [9.672, 8.642, 26.295], [9.666, 7.369, 22.631], [9.852, 3.467, 21.143], [2.675, 1.954, 24.769], [5.951, 4.508, 18.128], [6.316, 4.453, 22.263], [6.176, 0.584, 26.24], [8.48, 1.896, 20.381], [9.673, 7.202, 24.772], [9.657, 10.104, 21.998], [3.532, 3.812, 18.359], [4.835, 2.544, 17.308], [4.423, 8.317, 24.482], [2.924, 6.924, 22.601], [1.02, 0.486, 22.094], [9.649, 2.027, 22.66], [4.424, 9.79, 25.87], [7.935, 5.788, 24.286], [2.674, 0.584, 26.242], [7.921, 8.314, 24.484], [4.274, 5.732, 18.48], [0.995, 4.901, 21.439], [4.594, 3.706, 15.633], [6.17, 8.643, 26.298], [4.424, 3.068, 24.478], [6.175, 5.833, 26.241], [4.424, 4.539, 25.869], [4.482, 5.76, 22.109], [2.281, 5.857, 19.134], [9.677, 5.833, 26.245], [2.674, 5.835, 26.243], [2.675, 8.644, 26.296], [7.935, 0.537, 24.286], [0.926, 5.787, 24.286], [9.676, 0.582, 26.243], [1.006, 6.881, 21.949], [1.609, 10.424, 19.701], [7.924, 3.065, 24.483], [8.256, 4.228, 17.637], [9.172, 4.791, 22.603], [3.677, 8.983, 18.766], [0.923, 8.315, 24.485], [3.638, 4.026, 21.494], [0.402, 6.106, 18.542], [2.672, 7.204, 24.771], [6.172, 7.204, 24.772], [0.924, 9.789, 25.871], [0.872, 8.377, 17.735], [3.162, 1.93, 20.002], [8.769, 6.715, 18.134], [4.429, 0.541, 24.285], [9.676, 3.392, 26.293], [7.924, 9.788, 25.871], [6.172, 3.394, 26.294], [0.927, 3.065, 24.481], [0.926, 4.538, 25.87], [7.948, 0.801, 22.053], [2.676, 3.393, 26.295], [0.879, 2.244, 20.753], [4.454, 2.099, 21.608], [6.173, 1.955, 24.77], [1.583, 9.112, 21.932], [4.719, 6.457, 20.301], [7.928, 4.539, 25.87], [9.003, 8.54, 21.006], [6.237, 6.847, 22.697], [7.289, 2.972, 19.162], [9.676, 1.952, 24.769], [4.425, 5.79, 24.284], [6.201, 1.698, 22.615], [9.019, 2.887, 14.146], [3.579, 0.926, 17.766], [0.509, 6.086, 16.492], [5.296, 2.386, 13.847], [7.44, 5.792, 17.451], [0.237, 0.6, 17.366], [3.852, 9.348, 22.543], [5.639, 2.615, 20.054], [0.067, 7.301, 20.181], [9.133, 9.177, 16.315], [5.685, 9.924, 15.709], [7.307, 9.598, 21.212], [6.065, 5.454, 14.041], [8.074, 4.464, 20.48], [2.528, 7.998, 16.17], [6.077, 6.865, 17.945], [3.266, 10.579, 19.313], [9.149, 9.491, 19.118], [6.218, 9.606, 17.282], [4.474, 8.772, 15.307], [7.424, 5.996, 15.773], [2.467, 5.648, 11.494], [6.976, 9.797, 14.643], [3.657, 6.046, 16.525], [7.419, 3.358, 14.444], [4.43, 10.523, 20.716], [10.097, 9.565, 17.632], [8.574, 1.877, 12.577], [7.793, 6.811, 20.864], [0.169, 4.223, 19.141], [2.736, 1.509, 22.645], [5.878, 8.553, 19.68], [7.66, 5.564, 22.116], [9.436, 1.609, 15.116], [3.606, 5.47, 13.947], [4.808, 8.527, 8.978]]}, "run_times": ["melt and quench of 2 cells with the learned potential PET-MAD, 64 runs (180 atoms): 3,535 to 6,091 s each on 4 vCPUs (AMD EPYC).", "r²SCAN relaxation, 128 runs (180 atoms): 208 to 1,401 s each on 16 vCPUs (AMD EPYC, Intel Xeon).", "HSE06 single point (180 atoms): 2,008 s on 16 vCPUs (AMD EPYC)."]}